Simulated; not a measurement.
{"formula": "RbK3As2O5", "space_group": "Cm", "property": "orbital make-up of the electronic states", "method": {"name": "r²SCAN, with Löwdin's projections of the states", "program": "our DFT code", "known_error": "In our tests on 61 crystals, our DFT code and VASP agreed within 0.05 eV on a centre and 1 point on a share nine times in ten, but another choice of orbitals often changes a share by 10 to 60% of itself, and typically moves a centre by 0.1 eV, or by 0.3 for an early metal's d and 0.7 for a metal's p."}, "notes": ["Our DFT code projects the states on free atoms' orbitals, made orthogonal by Löwdin's method, and our own script averages over energy, so counts and shares are approximate.", "A shell's centre is the mean energy of the middle 80% of its filled states, over all its element's atoms, and its marks are the means around their 10% and 90% points. Its count includes its share of the bonds, so a formally empty shell has one too.", "What a shell has below the lowest energy that is counted, as in the 2s bands of N, O and F, is left out, so its count can be short.", "Energies are from the valence-band top, and states are counted down to −12 eV, or −17 for Rb 4p, K 3p and As 4s. A shell may have gaps between its marks, so its centre is a mean and needn't be a level. Weight in a distant band can pull a mark far out, and the centre too.", "The shares of the highest filled and the lowest empty state are means over any states that are degenerate with them. Those within 0.3 eV can differ, since a flatter band nearby can outweigh that state.", "These states are calculated without spin–orbit coupling, which would split Rb 4p.", "The remaining notes are on the crystal's structure and ground state.", "The gap in r²SCAN is typically 20 to 30% too narrow, by our tests."], "caution": "Some of these results are doubtful; see the notes after them.", "values": {"filled_shells": {"Rb 4p": {"electrons_per_atom": 6.0, "centre_eV": -10.17, "lower_mark_eV": -10.3, "upper_mark_eV": -10.0}, "K 3p": {"electrons_per_atom": 6.0, "centre_eV": -12.82, "lower_mark_eV": -13.2, "upper_mark_eV": -12.6}, "As 4s": {"electrons_per_atom": 1.2, "centre_eV": -7.2, "lower_mark_eV": -9.7, "upper_mark_eV": -0.4}, "As 4p": {"electrons_per_atom": 1.9, "centre_eV": -3.56, "lower_mark_eV": -5.9, "upper_mark_eV": -0.4}, "O 2p": {"electrons_per_atom": 5.1, "centre_eV": -2.41, "lower_mark_eV": -5.5, "upper_mark_eV": -0.8}}, "shares_within_0.3_eV_of_the_valence_band_top_percent": {"O 2p": 60, "As 4p": 20, "As 4s": 12, "the rest": 8}, "shares_within_0.3_eV_of_the_conduction_band_bottom_percent": {"As 4p": 41, "O 2p": 16, "As 4s": 1, "the rest": 42}, "shares_of_the_highest_filled_state_percent": {"O 2p": 61, "As 4p": 21, "As 4s": 13, "the rest": 6}, "shares_of_the_lowest_empty_state_percent": {"As 4p": 38, "O 2p": 14, "As 4s": 1, "the rest": 47}}, "structure": {"cell": {"a": 9.362, "b": 6.345, "c": 7.441, "beta": 99.36}, "sites": [["Rb", "2a", 0, 0, 0], ["K", "2a", 0.0037, 0, 0.5081], ["K", "2a", 0.3313, 0, 0.3548], ["K", "2a", 0.6614, 0, 0.6481], ["As", "2a", 0.3669, 0, 0.8371], ["As", "2a", 0.6591, 0, 0.1976], ["O", "2a", 0.5588, 0, 0.9627], ["O", "4b", 0.0869, 0.2868, 0.2973], ["O", "4b", 0.3825, 0.2124, 0.6959]], "relaxed_in": "r²SCAN", "starting_structure": "a calculated one from the Open Quantum Materials Database"}, "ground_state": {"method": "r²SCAN", "program": "our DFT code", "energy_above_hull_meV_per_atom": 27, "magnetic_order": "none"}, "notes_on_the_results": {"notes": ["The highest energy at which Rb 4p holds most of the states is −10.05 eV, and the next band begins 0.35 eV above that. The highest energy at which K 3p holds most of the states is −12.50 eV, and the next band begins 2.05 eV above that.", "The rest of the states lies in shells that aren't named, such as most elements' outer s, or in no orbital, as between the atoms. At the conduction-band bottom it is so large that the named shells are a poor description. Most metals' empty p shells aren't projected on, so their neighbours' counts and shares take in part of that weight."]}, "run_times": {"this_property": ["Our DFT code, r²SCAN single point with density of states (11 atoms, 100 k-points, 968-point k-mesh for the density of states): 24 s on 16 vCPUs (AMD EPYC)."]}}